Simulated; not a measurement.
{"formula": "FeNi", "space_group": "C2/m", "property": "band gap", "method": {"name": "HSE06, without phonons or spin–orbit coupling", "program": "dft", "known_error": "In our tests HSE06 closed several narrow gaps, of up to 0.3 eV, and an optical one of 0.75 eV. A zero can also be false where the real crystal has a lower symmetry."}, "notes": ["The remaining notes are on the crystal's structure and ground state.", "r²SCAN puts the magnetic metals Cr, Fe and Co too low in energy beside many of their compounds, so one that has been made can seem unstable, most of all where that element is among its competing phases.", "r²SCAN can give a metal moments that are too large, or that the real one lacks, and can choose the wrong order."], "caution": "The crystal's structure or ground state is in some doubt; see the notes after the results.", "structure": {"cell": {"a": 8.32, "b": 2.516, "c": 4.359, "beta": 99.94}, "sites": [["Fe", "4i", 0.1212, 0, 0.3557], ["Ni", "4i", 0.3718, 0, 0.1352]], "relaxed_in": "r²SCAN", "starting_structure": "a calculated one from the Alexandria database"}, "values": {"band_gap_eV": 0.0}, "ground_state": {"method": "r²SCAN", "program": "dft", "energy_above_hull_meV_per_atom": 46, "band_gap_eV": 0.0, "magnetic_order": "ferromagnetic"}, "notes_on_the_results": {"notes": ["Neither spin has a gap at the Fermi level in HSE06.", "The remaining notes are on the crystal's structure and ground state.", "The crystal lies 46 meV per atom above another structure of this formula, a measured one (COD 9010017) in space group P4/mmm."]}, "run_times": {"this_property": ["HSE06 single point with band energies (4 atoms, 324 k-points, bands at 12 k-points, spin-polarised): 23 s on 16 vCPUs (AMD EPYC).", "HSE06 single point (4 atoms, 324 k-points, spin-polarised): 20 s on 16 vCPUs (AMD EPYC).", "Together these used 11 vCPU-minutes."]}}